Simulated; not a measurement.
{"formula": "Rb5PtO2Se", "space_group": "P4/mmm", "property": "band gap", "method": {"name": "HSE06, without phonons or spin–orbit coupling", "program": "dft", "known_error": "In our one test on a magnet of a 4d or 5d metal HSE06's gap was about 2 eV wider than the measured one, and in 44 magnetic insulators of 3d metals it missed by 0.7 eV on average."}, "notes": ["Whether the gap is direct is judged in the zone of the magnetic cell, which is twice as large as the crystal's primitive cell and folds its bands.", "Spin–orbit coupling, which is left out, may change this gap.", "The remaining notes are on the crystal's structure and ground state.", "The magnetic orders were compared without spin–orbit coupling, which is strong on Pt, and can change which is lowest.", "r²SCAN+rVV10 can choose the wrong magnetic order, or give one to a crystal that really has none."], "caution": "Some of these results are doubtful; see the notes after them.", "values": {"band_gap_eV": 1.63, "gap_type": "indirect", "least_direct_gap_eV": 1.67, "band_gap_with_spin_orbit_eV": null, "sizes_of_the_largest_moments_within_atomic_spheres_μB": {"Pt": 0.43, "O": 0.2}}, "structure": {"cell": {"a": 5.523, "c": 9.242}, "sites": [["Rb", "1a", 0, 0, 0], ["Rb", "4i", 0, 0.5, 0.2617], ["Pt", "1b", 0, 0, 0.5], ["O", "2g", 0, 0, 0.2913], ["Se", "1c", 0.5, 0.5, 0]], "relaxed_in": "r²SCAN+rVV10", "starting_structure": "a calculated one from the Alexandria database"}, "ground_state": {"method": "r²SCAN+rVV10", "program": "dft", "energy_above_hull_meV_per_atom": 0, "band_gap_eV": 0.29, "band_gap_with_spin_orbit_eV": 0.3, "magnetic_order": "antiferromagnetic"}, "notes_on_the_results": {"notes": ["HSE06 can hold up moments and open a false gap in a compound of a 4d or 5d metal that is really a metal, as many ruthenates and molybdates are.", "HSE06 with spin–orbit coupling isn't set up here for magnets. The change that the coupling makes in r²SCAN+rVV10 would leave a gap of 1.64 eV, but what it does to this partly filled shell there needn't hold in HSE06.", "The remaining notes are on the crystal's structure and ground state.", "In its magnetic order, a distortion strains the crystal by up to 0.3% and shifts atoms by up to 0.05 Å, which is averaged out in the structure that is given."]}, "run_times": {"this_property": ["HSE06 single point with band energies, 2 runs (18 atoms, 16 k-points, spin-polarised): 33 s (bands at 1 k-point) and 70 s (bands at 6 k-points) on 32 vCPUs (Intel Xeon)."]}}